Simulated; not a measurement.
{"conductor": "TiN (rock salt)", "boundary": "Σ21 (4-21)[11-2] symmetric tilt boundary", "disorientation_deg": 44.4, "series": ["The resistance of grain boundaries in TiN (rock salt): symmetric tilt about [11-2]", "The resistance of the Σ21 (4-21)[11-2] symmetric tilt boundary in cubic conductors"], "method": "Landauer transmission at zero bias between two semi-infinite perfect crystals, from plane-wave PAW DFT in our DFT code, in r²SCAN, PBEsol and LAK (the meta-GGA of Lebeda, Aschebrock and Kümmel), all on one structure. The junction's potential comes from a slab of 204 atoms, with about 15 Å or more of each crystal, k-points that span 57 Å or more, Fermi–Dirac occupations at 300 K and no search for lower electronic states. Each crystal's potential comes from a bulk run of its own. The plane waves fade out smoothly around 510 eV in r²SCAN, 480 eV in PBEsol and 570 eV in LAK. The conductance per area, G, is averaged over the electrons' energies at 300 K, with the atoms at rest, and is summed over 390 inequivalent k-points in r²SCAN, which the program refined. With G₁ and G₂ the perfect crystals' ballistic conductances, the specific resistance is 1/G − (1/G₁ + 1/G₂)/2, a formula that takes the arriving electrons' directions to be randomised. 1 fΩ m² is 10⁻¹⁵ Ω m². In r²SCAN, PBEsol and LAK we left out the program's second self-consistent run, at 300 K and on refined k-points.", "structure_found_by": "The clean boundary is flat, ordered and at 0 K. 414 trials on interatomic potentials, ranked by the learned potential PET-MAD, proposed its forms, at the crystal's own composition. r²SCAN relaxed the best in a periodic bicrystal, whose boundaries are about 13 Å apart, and this is the lowest that ended soundly, or the simplest that ties with it. It was then set between two perfect crystals at r²SCAN's lattice, which were held at the offset of that bicrystal's grains, and r²SCAN relaxed the 18 Å between them again, in a slab with about 7 Å or more of each.", "tests": "On 15 ordered grain boundaries in 11 conductors, 25 Å of each crystal in the slab changed the resistance by at most 0.5%. Relaxing a region about 10 Å thicker around each of those boundaries changed its resistance by at most 2%. As a second code, SIESTA with TBtrans repeated 200 of our smaller ordered boundaries in PBEsol, on the same structures and by the same formula. Of those, 95 had a guest, and 183 were drawn at random. It gave no result on 2 more. Our DFT code's whole resistance differed from SIESTA's by a median 1.3%, and by at most 20%.", "lab_check": "We found no usable measurement of the resistance of a boundary or fault in such a compound. On elemental metals' clean boundaries this method missed its lab check, as in earlier studies, since real polycrystals resisted up to several times as much.", "doubts": ["Some of these results are doubtful; see the notes after them."], "results": {"r²SCAN": {"specific_resistance_fOhm_m2": 1.72, "conductance_per_fOhm_m2": 0.3976, "perfect_crystal's_ballistic_conductance_per_fOhm_m2": 1.25, "percent_of_channels_reflected": 68.2, "program's_estimate_of_the_k_sum's_error_in_the_conductance_percent": 0.6}, "PBEsol": {"specific_resistance_fOhm_m2": 1.63, "conductance_per_fOhm_m2": 0.4121, "perfect_crystal's_ballistic_conductance_per_fOhm_m2": 1.25, "percent_of_channels_reflected": 67.0, "program's_estimate_of_the_k_sum's_error_in_the_conductance_percent": 0.7}, "LAK": {"specific_resistance_fOhm_m2": 1.75, "conductance_per_fOhm_m2": 0.3918, "perfect_crystal's_ballistic_conductance_per_fOhm_m2": 1.25, "percent_of_channels_reflected": 68.7, "program's_estimate_of_the_k_sum's_error_in_the_conductance_percent": 0.6}}, "range_across_methods_as_percent_of_their_mean": 7.6, "resistivity_that_one_such_boundary_across_a_line_every_10_nm_would_add_uOhm_cm": {"r²SCAN": 17.2, "PBEsol": 16.3, "LAK": 17.5}, "copper_calculated_likewise": {"boundary": "Σ5 (210)[001] symmetric tilt boundary", "specific_resistance_fOhm_m2": {"r²SCAN": 0.142, "PBEsol": 0.14, "LAK": 0.146}, "this_boundary's_over_that": {"r²SCAN": 12, "PBEsol": 12, "LAK": 12}}, "the_boundary": {"about": "In r²SCAN, for the clean boundary in the periodic bicrystal. A bond joins unlike atoms within 2.64 Å. An atom is disturbed if its neighbours lie, as a root mean square, over a tenth of the shortest bond from their places in either grain.", "lattice_constants_A": [4.232, 4.232, 4.232], "energy_J_m2": 2.403, "excess_volume_A3_per_A2": 0.6, "repeat's_area_A2": 41.0, "the_boundary's_plane_is": "a glide plane", "disturbed_atoms_per_nm2": 58.5, "net_bonds_missing_per_nm2": 24.4, "shortest_distances_A": {"bicrystal": {"N–N": 2.73, "N–Ti": 1.96, "Ti–Ti": 2.81}, "bulk": {"N–N": 2.99, "N–Ti": 2.12, "Ti–Ti": 2.99}}}, "its_electrons": {"method": "r²SCAN", "percent_reflected_at_0.15_eV_below_the_Fermi_level_at_it_and_0.15_eV_above": [68, 68, 68], "least_and_most_Bader_charge_e": {"between_the_crystals": {"N": [-1.86, -1.58], "Ti": [1.49, 1.9]}, "in_the_lower_crystal": {"N": -1.83, "Ti": 1.84}}}, "structure": {"repeat_in_the_plane_A": [[5.1833, 0.0, 0.0], [0.0, 7.9177, 0.0]], "lower_crystal": {"fills_the_heights_below_A": 3.532, "vectors_A": [[-5.1833, 0.0, 0.0], [0.0, -7.9177, 0.0], [0.8639, -2.8277, 0.4618]], "atoms_A": [["Ti", 3.456, 5.373, 6.071], ["N", 3.456, 8.766, 7.457]]}, "atoms_between_A": [["N", 1.727, 7.635, 3.758], ["Ti", 4.325, 3.681, 3.75], ["N", 2.591, 4.81, 4.221], ["Ti", 0.006, 0.854, 4.223], ["N", 3.456, 1.976, 4.682], ["Ti", 0.855, 5.942, 4.678], ["N", 4.324, 7.07, 5.155], ["Ti", 1.73, 3.115, 5.155], ["N", 0.001, 4.243, 5.619], ["Ti", 2.588, 0.256, 5.605], ["N", 0.867, 1.411, 6.059], ["Ti", 3.447, 5.358, 6.059], ["Ti", 4.32, 2.536, 6.53], ["N", 1.737, 6.502, 6.544], ["N", 2.586, 3.681, 6.981], ["Ti", 0.018, 7.64, 7.002], ["N", 3.458, 0.853, 7.441], ["Ti", 0.863, 4.839, 7.474], ["Ti", 1.724, 1.997, 7.881], ["N", 4.322, 5.935, 7.933], ["N", 0.004, 3.119, 8.371], ["Ti", 2.641, 7.089, 8.405], ["N", 0.865, 0.269, 8.832], ["Ti", 3.426, 4.198, 8.837], ["Ti", 4.3, 1.422, 9.286], ["N", 1.738, 5.387, 9.34], ["N", 2.601, 2.557, 9.76], ["Ti", 0.0, 6.454, 9.847], ["N", 3.482, 7.636, 10.251], ["Ti", 0.849, 3.648, 10.284], ["Ti", 1.73, 0.916, 10.55], ["N", 4.292, 4.786, 10.623], ["Ti", 2.522, 5.929, 11.141], ["N", 0.024, 2.021, 11.17], ["N", 0.932, 7.143, 11.702], ["Ti", 3.608, 3.272, 11.796], ["Ti", 4.469, 0.306, 11.917], ["N", 1.851, 4.229, 11.924], ["N", 4.442, 4.229, 13.285], ["Ti", 1.878, 0.306, 13.292], ["Ti", 1.016, 3.272, 13.413], ["N", 3.524, 7.143, 13.507], ["N", 2.616, 2.021, 14.039], ["Ti", 5.114, 5.929, 14.068], ["N", 1.701, 4.786, 14.586], ["Ti", 4.321, 0.916, 14.659], ["Ti", 3.44, 3.648, 14.925], ["N", 0.891, 7.636, 14.958], ["Ti", 2.591, 6.454, 15.361], ["N", 0.01, 2.557, 15.449], ["N", 4.33, 5.387, 15.869], ["Ti", 1.708, 1.422, 15.922], ["Ti", 0.834, 4.198, 16.372], ["N", 3.457, 0.269, 16.377], ["Ti", 0.05, 7.089, 16.804], ["N", 2.596, 3.119, 16.838], ["N", 1.73, 5.935, 17.276], ["Ti", 4.316, 1.997, 17.328], ["Ti", 3.454, 4.839, 17.735], ["N", 0.866, 0.853, 17.768], ["Ti", 2.61, 7.64, 18.206], ["N", 5.178, 3.681, 18.228], ["N", 4.329, 6.502, 18.664], ["Ti", 1.729, 2.536, 18.678], ["N", 3.459, 1.411, 19.15], ["Ti", 0.856, 5.358, 19.15], ["N", 2.592, 4.243, 19.59], ["Ti", -0.004, 0.256, 19.604], ["N", 1.733, 7.07, 20.054], ["Ti", 4.322, 3.115, 20.054], ["N", 0.865, 1.976, 20.527], ["Ti", 3.447, 5.942, 20.53], ["N", 0.0, 4.81, 20.988], ["Ti", 2.598, 0.854, 20.985], ["N", 4.319, 7.635, 21.451], ["Ti", 1.734, 3.681, 21.459]], "upper_crystal": {"fills_the_heights_above_A": 21.677, "vectors_A": [[5.1833, 0.0, 0.0], [0.0, 7.9177, 0.0], [-0.8639, 2.8277, 0.4618]], "atoms_A": [["Ti", 1.728, 2.545, 18.676], ["N", 1.728, -0.848, 20.061]]}}, "notes_on_the_results": {"doubts": ["In the transmission's longer slab r²SCAN leaves a force of 0.11 eV/Å on a relaxed atom."]}, "run_times": ["r²SCAN relaxation between two leads, in our DFT code (136 atoms): 18 s on one H100.", "r²SCAN transmission in our DFT code (204 atoms): 111 s on one H100.", "PBEsol transmission in our DFT code (204 atoms): 99 s on one H100.", "LAK transmission in our DFT code (204 atoms): 161 s on one H100."]}